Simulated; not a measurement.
{"film": "amorphous In–Ga–Zn oxide (In:Ga:Zn = 1:2:1)", "defect": "one added H", "method": "Plane-wave PAW DFT in VASP 6.6.1, with the potentials In_d, Ga_d_GW, Zn, O and H, at 450 eV, in a periodic amorphous cell of about 72 metal atoms, made self-consistent at the one k-point (¼, ¼, ¼). Each run begins with a rough one in PBEsol, which in a charged cell gives a BRMIX warning, as it starts from neutral atoms. Every run is a single point at a structure that r²SCAN relaxed in our DFT code, in a cell that a learned potential had quenched. A defect's structure is a minimum from a search about one site. It needn't be the lowest there, nor its charge the stable one. The cell has one defect for about 100 O, and a uniform background cancels any charge. Its O are matched to the perfect film's by the least movement, which also names any vacant site, and a distance from the defect is from the nearest of that site and its H. r²SCAN and LAK are meta-GGAs, and HSE06 is a screened hybrid. A quadrupole coupling, as NMR sees it, is C_Q = eQV_zz/h, where V_zz is the largest principal value in size of the electric field gradient at the nucleus, with the atoms at rest and no spin. η is that tensor's asymmetry, from 0 to 1, and near 1 the sign of C_Q means little. Q is 2.85783 for ²H, −25.58 for ¹⁷O, 772 for ¹¹⁵In, 107 for ⁷¹Ga and 122 for ⁶⁷Zn, in mb (Pyykkö, Mol. Phys. 116, 1328, 2018), the last good to 8%. The cores are frozen, so their polarisation is left out. The atoms described are any H, any hydroxyl's O, the nearest metal to any H on metal and, where electrons are trapped, the nearby metal or pair of metals whose spheres gain most s electrons in r²SCAN. Beside an H, those must also match the metals that hold the electrons in our DFT code. If that leaves no O or no metal, the most changed one is added, which is that within 4 Å whose 1s level the defect moves most, up or down. In, Ga and Zn count as bonded to O within 2.65, 2.35 and 2.5 Å, and to H within 2.45, 2.2 and 2.25, and H to O within 1.3.", "film's_making": "The film is modelled by 8 cubic, periodic and stoichiometric cells of 171 atoms, with no surface and no hydrogen of their own. A learned potential cooled each from a melt, at 10 K/ps from 1,900 to 700 K, at no pressure. r²SCAN relaxed the cells to zero pressure, though a cube keeps a shear stress of about 1 GPa, and aged them: it put a vacancy (neutral, and +2) or a proton at each O, or a hydride beside each metal atom, relaxed, undid that and relaxed again, and kept any form that was over 0.04 eV lower with no O–O or metal–metal bond. A wider search can still find lower ones. A sputtered or ALD film isn't made so, and its structure may differ.", "known_errors": "Against PySCF's r²SCAN with all electrons in 11 small molecules, the gradients at In, Ga and Zn were on average 10 to 12% too small with the usual potentials, and 2 to 4% with semicore ones, which free the next s and p shells. With either they were about 4% too small at O, and 3% too large at H. In four cells of amorphous InGaZnO₄, semicore potentials raised In's by 10%, Ga's by 9% and Zn's by 4%. No value here is corrected for that. In five defects' cells with the usual potentials, a cutoff of 600 eV or four k-points moved an element's in r²SCAN by under 1% on average. No larger cell was tried, and no second code has repeated a film.", "lab_check": "Against seven measured couplings of Zn, Ga and O in crystalline oxides and hydroxides, r²SCAN's median miss was 20%, which misses our bar of 15%, LAK's 20% and HSE06's 18%. r²SCAN's were 20 to 26% too small at three Ga, 43% at the one Zn, and up to 17% too large at three O. With semicore potentials, which we tried afterwards, its median miss was 18%. We found none at In or H, or in a film.", "series": "Quadrupole couplings: added H atoms in amorphous In–Ga–Zn oxide (In:Ga:Zn = 1:2:1)", "cell": {"name": "cell 2, site 126", "atoms_with_no_defect": "In18 Ga36 Zn18 O99", "side_Å": 12.88, "film's_density_g/cm³": 5.66}, "charge": "−1", "hydrogen_is": "a hydroxyl", "atoms_within_4_Å_of_the_defect_or_described_below,_by_their_numbers_in_this_cell,_xyz_in_Å": "H 171: 0.00 0.00 0.00; O 83: 0.64 0.59 -0.43; O 85: 0.90 0.41 2.10; O 84: 0.87 -2.31 -0.07; O 109: -2.11 1.18 -0.74; In 16: 2.23 -0.97 -0.85; Ga 33: 1.29 2.00 1.06; In 12: -0.46 1.49 -2.11; O 123: -1.15 -1.62 1.87; Ga 50: -0.78 -0.04 2.75; O 126: -0.92 -0.40 -3.05; Ga 19: 0.25 -2.85 1.63; O 114: -1.91 1.36 2.37; In 1: -1.81 2.94 0.35; O 155: -0.09 3.14 1.52; O 115: 2.41 2.64 -0.30; O 132: -0.39 3.39 -1.15; O 117: 1.43 1.53 -3.02; Ga 47: 2.31 -0.51 2.86; Ga 29: -3.70 0.35 -0.38; O 79: 1.82 -2.03 -2.67; O 124: 1.94 -2.26 2.47; Ga 32: -2.85 -2.31 1.46; In 11: -0.31 -2.35 -3.20; Ga 46: 4.38 0.03 0.44", "about_this_form": ["Its H is bonded as at charge +1, and metals nearby trap the two further electrons. Except in Ga-rich films with no In, such forms nearly always lie over their site's form at +1 in HSE06, even with the Fermi level at the conduction edge.", "The film doesn't go back once this defect is undone, so its changes include a lasting rearrangement."], "nuclei": [{"nucleus": "²H of atom 171", "is": "a hydroxyl's H", "neighbours_(and_how_many_O_each_metal_has)": "nearest O at 0.969 and 2.32 Å; its O has Ga at 2.15 Å (5 O), In at 2.19 Å (6 O), In at 2.27 Å (3 O)", "C_Q_MHz": {"r²SCAN": 0.288, "LAK": 0.288, "HSE06": 0.29}, "η": {"r²SCAN": 0.01, "LAK": 0.01, "HSE06": 0.01}}, {"nucleus": "¹⁷O of atom 83", "is": "a hydroxyl's O", "neighbours_(and_how_many_O_each_metal_has)": "Ga at 2.15 Å (5 O), In at 2.19 Å (6 O), In at 2.27 Å (3 O); H at 0.969 Å", "from_the_defect_Å": 0.97, "in_the_perfect_film": "Ga at 1.89 Å (5 O), In at 2.10 Å (5 O), In at 2.18 Å (6 O)", "moved_from_there_Å": 0.45, "in_the_perfect_film_in_r²SCAN": {"C_Q_MHz": 6.13, "η": 0.69}, "C_Q_MHz": {"r²SCAN": -5.8, "LAK": -6.14, "HSE06": -5.75}, "η": {"r²SCAN": 0.26, "LAK": 0.26, "HSE06": 0.26}}, {"nucleus": "¹¹⁵In of atom 16", "is": "a metal with a share of the trapped electrons", "neighbours": "O at 2.07, 2.15 and 2.27 Å; nearest metal Ga at 2.70 Å", "from_the_defect_Å": 2.58, "in_the_perfect_film": "O at 2.07, 2.10, 2.17, 2.20 and 2.24 Å; nearest metal Ga at 2.94 Å", "moved_from_there_Å": 1.09, "s_electrons_gained_in_r²SCAN": 0.17, "in_the_perfect_film_in_r²SCAN": {"C_Q_MHz": 286, "η": 0.41}, "C_Q_MHz": {"r²SCAN": -451, "LAK": -460, "HSE06": -478}, "η": {"r²SCAN": 0.49, "LAK": 0.47, "HSE06": 0.48}}, {"nucleus": "⁷¹Ga of atom 46", "is": "a metal with a share of the trapped electrons", "neighbours": "O at 1.83, 1.86 and 1.89 Å; nearest metal In at 2.70 Å", "from_the_defect_Å": 4.4, "in_the_perfect_film": "O at 1.80, 1.83, 1.84 and 1.86 Å; nearest metal Zn at 3.07 Å", "moved_from_there_Å": 0.37, "s_electrons_gained_in_r²SCAN": 0.05, "in_the_perfect_film_in_r²SCAN": {"C_Q_MHz": -12.3, "η": 0.85}, "C_Q_MHz": {"r²SCAN": -9.0, "LAK": -9.2, "HSE06": -9.5}, "η": {"r²SCAN": 0.44, "LAK": 0.39, "HSE06": 0.48}}], "other_atoms_within_4_Å": {"columns": "the atom (and its neighbours), its distance from the defect in Å, C_Q in MHz in the perfect film in r²SCAN, the same here in r²SCAN, LAK and HSE06, and η here in r²SCAN", "rows": ["O 85 (Ga3) 2.32 5.52 5.97 5.64 6.15 0.11", "O 84 (In2Ga, was InGaZn) 2.47 4.78 -3.43 -3.17 -3.60 0.82", "O 109 (In2Ga) 2.53 5.10 4.76 4.32 5.07 0.71", "Ga 33 (5 O) 2.60 -21.4 -12.0 -12.1 -12.4 0.27", "In 12 (6 O) 2.62 -82 -61 -61 -65 0.98", "O 123 (Ga3) 2.73 5.79 5.86 5.46 6.08 0.44", "Ga 50 (4 O) 2.86 7.5 8.2 8.2 8.6 0.56", "O 126 (In2Ga) 3.21 5.10 4.99 4.59 5.26 0.77", "Ga 19 (5 O, was 4 O) 3.29 13.3 -13.8 -13.8 -14.2 0.50", "O 114 (In3Ga) 3.33 3.85 3.88 3.67 4.03 0.82", "In 1 (5 O) 3.47 -213 -209 -207 -220 0.90", "O 155 (In2Ga) 3.49 4.61 4.59 4.25 4.80 0.41", "O 115 (InGa2, was InGa3) 3.58 5.10 -4.94 -4.72 -5.07 0.92", "O 132 (In2Ga) 3.60 5.50 5.53 5.20 5.75 0.71", "O 117 (InGaZn, was In2GaZn) 3.67 -2.50 3.91 -3.68 4.15 0.98", "Ga 47 (4 O) 3.71 19.2 -16.5 -16.5 -17.3 0.51", "Ga 29 (4 O) 3.74 17.2 18.6 18.7 19.4 0.48", "O 79 (In2Ga) 3.82 3.95 4.91 4.51 5.16 0.38", "O 124 (Ga2Zn) 3.87 5.49 3.86 3.71 3.94 0.94", "Ga 32 (4 O) 3.95 10.7 14.2 14.3 14.6 0.56", "In 11 (5 O) 3.99 152 -159 -158 -167 0.65"]}, "run_times": ["r²SCAN ground state, with core levels and field gradients, in VASP, 2 runs (171 to 172 atoms): 730 to 745 s each on 16 vCPUs (AMD EPYC, Intel Xeon).", "LAK ground state, with core levels and field gradients, in VASP (172 atoms): 1,000 s on 16 vCPUs (AMD EPYC).", "HSE06 ground state, with core levels and field gradients, in VASP (172 atoms): 3,510 s on 16 vCPUs (AMD EPYC)."]}